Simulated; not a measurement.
{"formula": "MgTi5Co6", "space_group": "Immm", "property": "electric field gradients and quadrupole couplings", "method": {"name": "r²SCAN", "program": "dft", "known_error": "In our tests on 74 crystals, none a known magnet or with a U, 83 quadrupole couplings lay typically 10% from the measured ones, but small ones can be far off, and in four salts with nearly degenerate d orbitals Fe's Mössbauer splittings were mostly 1.6 to 3 times too large."}, "notes": ["The gradients are for atoms at rest. Vzz is the tensor's principal value of largest size. A coupling is the size of eQVzz/h, for the isotope's tabulated quadrupole moment Q (Stone, IAEA, INDC(NDS)-0833, 2021). A site's number counts its element's sites in the structure's order.", "The gradients are those of the magnetic state, whose order, uneven filling of the orbitals or slight distortion can give a site a gradient or an asymmetry that the structure's symmetry forbids. Where it makes a site's atoms differ, the largest is given. An NQR line leaves out the hyperfine field of that order, which would split it.", "The remaining notes are on the crystal's structure and ground state.", "r²SCAN can give a metal moments that are too large, or that the real one lacks, and can choose the wrong order."], "caution": "Some of these results are doubtful; see the notes after them.", "values": {"sites": {"Mg": {"Vzz_1e21_V_per_m2": -0.21, "asymmetry": 0.07, "isotope": "25Mg", "quadrupole_coupling_size_MHz": 1.01, "highest_NQR_line_MHz": 0.302}, "Ti1": {"Vzz_1e21_V_per_m2": -1.78, "asymmetry": 0.92, "isotope": "49Ti", "quadrupole_coupling_size_MHz": 10.6, "highest_NQR_line_MHz": 2.08}, "Ti2": {"Vzz_1e21_V_per_m2": 0.16, "asymmetry": 0.67, "isotope": "49Ti", "quadrupole_coupling_size_MHz": 0.927, "highest_NQR_line_MHz": 0.189}, "Ti3": {"Vzz_1e21_V_per_m2": 0.92, "asymmetry": 0.66, "isotope": "49Ti", "quadrupole_coupling_size_MHz": 5.5, "highest_NQR_line_MHz": 1.13}, "Co1": {"Vzz_1e21_V_per_m2": 1.65, "asymmetry": 0.38, "Vzz_axis": "along c", "isotope": "59Co", "quadrupole_coupling_size_MHz": 16.8, "highest_NQR_line_MHz": 3.55}, "Co2": {"Vzz_1e21_V_per_m2": 0.47, "asymmetry": 0.9, "Vzz_axis": "at 65° to its shortest bond (to Ti)", "isotope": "59Co", "quadrupole_coupling_size_MHz": 4.73, "highest_NQR_line_MHz": 0.926}}}, "structure": {"cell": {"a": 4.222, "b": 5.98, "c": 12.658}, "sites": [["Mg", "2a", 0, 0, 0], ["Ti", "2d", 0.5, 0, 0.5], ["Ti", "4i", 0, 0, 0.3327], ["Ti", "4j", 0.5, 0, 0.1626], ["Co", "4h", 0, 0.2355, 0.5], ["Co", "8l", 0, 0.2575, 0.1721]], "relaxed_in": "r²SCAN", "starting_structure": "a calculated one from the Alexandria database"}, "ground_state": {"method": "r²SCAN", "program": "dft", "energy_above_hull_meV_per_atom": 0, "magnetic_order": "ferromagnetic"}, "notes_on_the_results": {"notes": ["At Co2, a coarser mesh of k-points changes the gradient by 10%.", "By Löwdin's projections, Co1's d orbitals hold 7.88 electrons, and dxy + dx²−y² − (dxz + dyz)/2 − dz² is +0.08, with z along the axis of Vzz; Co2's d orbitals hold 7.84 electrons, and dxy + dx²−y² − (dxz + dyz)/2 − dz² is +0.02, with z along the axis of Vzz. These counts move charge from anions to cations, so they compare only between sites with like neighbours, and to about 0.03 electron. A positive imbalance makes Vzz more positive, but uneven p orbitals, which aren't counted, often outweigh it.", "At Mg, Ti1, Ti2 and Ti3, a coarser mesh of k-points may change the gradient by up to a quarter, or by 0.04 × 10²¹ V/m² where it is small.", "Where the asymmetry is near 1, Vzz's sign and axis say little."]}, "run_times": {"this_property": ["r²SCAN single point with electric field gradients, 2 runs (12 atoms, spin-polarised): 28 s (540 k-points) and 48 s (1,125 k-points) on 16 vCPUs (AMD EPYC).", "r²SCAN single point (12 atoms, 540 k-points, spin-polarised): 35 s on 16 vCPUs (AMD EPYC).", "Together these used 30 vCPU-minutes."]}}